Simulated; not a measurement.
{"formula": "La2C2Cl", "space_group": "C2/c", "property": "relaxed structure and formation energy", "method": {"name": "r²SCAN", "program": "dft", "known_error": "On compounds other than oxides and halides in our tests, it missed measured formation enthalpies by 0.06 eV per atom and volumes by 1.6% on average. Its competing phases and elements may have used any of our builds. Put on one zero, their energies agreed within 0.13 meV per atom in nine of ten, but about one magnetic run in fifty ended in another state."}, "notes": ["A learned potential took the relaxation's first steps, and DFT finished it. No distortion of lower symmetry was looked for, except any that an order of spins or orbitals brings, so the crystal may be unstable against one.", "The hull is built from a list of measured and predicted phases of these elements, in the same method. Most of those were relaxed by a learned potential and then loosely by DFT, which in a few left the potential's cell as it was.", "The states at the Fermi level are averaged over about 0.1 eV.", "The formation energy is relative to double hcp La, graphite and Cl₂ molecules.", "Our list of phases has no other structure of this formula, so none was compared."], "values": {"formation_energy_eV_per_atom": -1.157, "energy_above_hull_meV_per_atom": 0, "cohesive_energy_eV_per_atom": 6.03, "band_gap_eV": 0.0, "states_at_fermi_level_per_eV_per_atom": 0.25, "unenhanced_sommerfeld_coefficient_mJ_per_K2_per_mol_of_atoms": 0.58, "density_g_per_cm3": 5.31, "volume_Å3_per_atom": 21.08, "magnetic_order": "none", "dimensions_of_bonding": 3, "is_polar": false, "nearest_neighbours_Å": {"C–C": 1.36, "La–C": 2.4, "La–Cl": 3.18}, "neighbours": {"La": "5 C at 2.40 to 2.87 Å, 3 Cl (1 at 3.18, 1 at 3.20 and 1 at 3.26 Å) and 4 La (2 at 3.73 and 2 at 3.80 Å)", "C": "1 C at 1.36 Å and 5 La at 2.40 to 2.87 Å", "Cl": "6 La (2 at 3.18, 2 at 3.20 and 2 at 3.26 Å)"}, "lowest_mixture_of_other_formulas": [{"formula": "La8C8Cl5", "space_group": "P2_1/c", "share_of_atoms": 0.84, "formation_energy_eV_per_atom": -1.263, "structure_is_from": "the Materials Project"}, {"formula": "LaC", "space_group": "P-1", "share_of_atoms": 0.16, "formation_energy_eV_per_atom": -0.287, "structure_is_from": "Alexandria"}], "energy_above_that_mixture_meV_per_atom": -50}, "structure": {"cell": {"a": 14.952, "b": 4.243, "c": 6.78, "beta": 101.35}, "sites": [["La", "8f", 0.1484, 0.2017, 0.1529], ["C", "8f", 0.2225, 0.3623, 0.5273], ["Cl", "4e", 0, 0.7118, 0.25]], "relaxed_in": "r²SCAN", "before_relaxation": {"source": "a calculated one from the Materials Project", "space_group": "C2/c", "cell": {"a": 14.993, "b": 4.184, "c": 6.846, "beta": 101.95}, "sites": [["La", "8f", 0.1483, 0.1997, 0.1536], ["C", "8f", 0.2223, 0.3625, 0.5278], ["Cl", "4e", 0, 0.7094, 0.25]]}}, "notes_on_the_results": {"notes": ["Through its 5 C and 3 Cl, La shares faces with 4 La, edges with 10 La, and corners with 3 La.", "The relaxed crystal is itself among the listed phases, one from the Materials Project, and the Materials Project or the COD lists a sample in its space group.", "No lower state came from starting with parallel spins.", "Its electrons could fill whole bands, but these overlap the next by at least 1.68 eV."]}, "run_times": {"relaxation_and_ground_state": ["r²SCAN single point, 2 runs (10 atoms): 21 s (48 k-points, spin-polarised) and 26 s (160 k-points, light settings) on 4 vCPUs.", "r²SCAN single point, 3 runs (10 atoms): from 9 s to 9 s (both of those: 160 k-points, spin-polarised, light settings) on 16 vCPUs (AMD EPYC), summing to 27 s.", "r²SCAN relaxation, 2 runs (10 atoms): 11 s (200 k-points, 7 steps) and 17 s (432 k-points, 6 steps) on 16 vCPUs (AMD EPYC).", "r²SCAN single point with band energies (10 atoms, 225 k-points, bands at 315 k-points): 16 s on 16 vCPUs (AMD EPYC).", "Together these used 22 vCPU-minutes."]}}